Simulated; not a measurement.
{"formula": "BaCuO2(O2)", "space_group": "P-1", "property": "band gap", "method": {"name": "HSE06, without phonons or spin–orbit coupling", "program": "dft", "known_error": "We have no test on such magnets, and in our tests on 44 magnetic insulators of 3d metals HSE06 missed the measured gap by 0.7 eV on average."}, "notes": ["HSE06's band edges were sought on its k-mesh, at points where the ground state's bands lie at or near their edges, and where its own levels pointed to a narrower gap. So a place that symmetry doesn't fix is usually taken from those bands, and is only rough.", "Coordinates of k are in the reciprocal axes of the conventional cell.", "The remaining notes are on the crystal's structure and ground state.", "r²SCAN can choose the wrong magnetic order, or give one to a crystal that really has none."], "structure": {"cell": {"a": 4.626, "b": 5.967, "c": 6.835, "alpha": 72.58, "beta": 86.85, "gamma": 85.14}, "sites": [["Ba", "2i", 0.22, 0.0949, 0.2058], ["Cu", "2i", 0.1868, 0.3914, 0.6494], ["O", "2i", 0.0675, 0.6947, 0.5058], ["O", "2i", 0.2622, 0.0988, 0.8063], ["O", "2i", 0.3229, 0.6162, 0.1267], ["O", "2i", 0.4649, 0.518, 0.7711]], "relaxed_in": "r²SCAN", "starting_structure": "a calculated one from the Alexandria database"}, "values": {"band_gap_eV": 2.58, "gap_type": "indirect", "valence_top_at": "near k = (−0.21, 0.18, 0.36)", "conduction_bottom_at": "near k = (0, 0.33, 0)", "least_direct_gap_eV": 2.7, "least_direct_gap_at": "near k = (−0.12, 0.17, 0.17)", "sizes_of_the_largest_moments_within_atomic_spheres_μB": {"O": 0.35}}, "ground_state": {"method": "r²SCAN", "program": "dft", "energy_above_hull_meV_per_atom": 83, "band_gap_eV": 0.88, "magnetic_order": "antiferromagnetic"}, "run_times": {"this_property": ["HSE06 single point with band energies (12 atoms, 45 k-points, bands at 2 k-points, spin-polarised): 44 s on 16 vCPUs (AMD EPYC)."]}}